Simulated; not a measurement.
{"material": "amorphous SiO₂/largely crystalline HfO₂ with an oxide layer of 75% Sc and 25% Gd", "family": "dipole layers between amorphous silica and largely crystalline hafnia", "design": {"dopant": "Sc", "codopant": "Gd", "share": 25}, "added_cations_1e14_per_cm2": {"Gd": 1.81, "Sc": 5.44}, "method": "Learned potentials made this structure. NEP89 quenched the two films, and PET-MAD relaxed them, and then, with every mass set to 25 u, melted the middle of the stack at 5000 K, held it at 3200 K for 4.5 ps, cooled it to 1400 K in 9 ps and then to 100 K, and relaxed it. r²SCAN in VASP at 420 eV (PAW, Γ point, dipole correction) then relaxed it for up to 12 steps, towards 0.12 eV/Å. Atoms tagged 0 stayed where the potentials put them, and those tagged 2 moved as one body. A threshold shift is the vacuum step of a blank, which is the same stack with a layer of HfO₂, less this stack's. The learned potential is poor for open 4f shells, so it melted Y in place of Gd, and only the DFT relaxation tells the two apart. There Gd is trivalent, with its 4f electrons held in the core, so their levels are left out of the gap. Our DFT code has no PAW file of Eu, Gd or Yb with 4f in the core, so VASP calculated these cells. The undoped ones are our DFT code's.", "check_against_measurements": "This method missed its check: for six elements, differences between mean shifts were 0.32 V off, where 0.25 was allowed and predicting no change gives 0.44. That supports a large change's direction, and not its size. The other quantities are unchecked. Measured with Gd alone, in other stacks: about −0.35 V from a cap of unknown dose, though +0.11 V without the gate's silicon overlayer (Caraveo-Frescas et al., Applied Physics Letters, 2012). Measured with Sc alone, in other stacks: −0.05 V for a whole film of its oxide, with fixed charge taken out (Adachi et al., ECS Transactions 11(4), 157, 2007).", "limits": "There is no silicon channel, gate metal or fixed charge, and the layer was put at the interface by hand. The potentials have no explicit long-range electrostatics. PET-MAD's energies favour large dipoles more than r²SCAN's do, so it probably exaggerates differences between layers. The slab's free faces can set its gap. The melt's height is fixed by an assumed volume for each oxide, which the added thickness mostly repeats.", "note": "This is one small glass. Its step scatters from glass to glass by 0.6 to 1.2 V, depending on the layer, so only the mean of many is a prediction. A state's shares are of its weight inside VASP's PAW spheres, and another division would give other shares.", "zero_of_the_shifts": "The blank only adds HfO₂ to HfO₂, which should shift nothing, yet its vacuum step lies 0.26 ± 0.05 V from that of the stack with no layer, for an unknown cause. So the zero of these shifts is unsure by about that much, and those from the blank were mostly more negative than the measured ones.", "threshold_shift_of_all_cells_V": {"mean": -0.302, "standard_error": 0.073, "cells": 128, "mean_from_the_stack_with_no_layer": -0.037}, "r2SCAN": {"vacuum_step_hafnia_less_silica_eV": -1.498, "slab_gap_eV": 4.035, "highest_filled_state_shares": {"Si": 0.0, "O": 0.93, "Hf": 0.03, "Sc": 0.01, "Gd": 0.02}, "lowest_empty_state_shares": {"Si": 0.0, "O": 0.14, "Hf": 0.85, "Sc": 0.01, "Gd": 0.0}, "threshold_shift_V": -0.415, "largest_force_left_eV_per_angstrom": 0.198, "dopants": {"Gd": {"effective_coordination_number": 5.62, "oxygen_bond_angstrom": 2.299, "share_of_its_oxygens_on_Si": 0.6, "share_of_its_oxygens_on_Hf": 0.2}, "Sc": {"effective_coordination_number": 4.85, "oxygen_bond_angstrom": 2.085, "share_of_its_oxygens_on_Si": 0.64, "share_of_its_oxygens_on_Hf": 0.46}}, "Si_O_Si_bridges": 41, "oxygens_on_one_Si": 16, "O_O_bonds": 0}, "structure_from_the_learned_potentials": {"cell_angstrom": [10.5, 10.5, 29.0], "elements": "Si Si O O O O Si Si O Si Si Si O O Si O O O O O Si Si Si O Si Si O O Si Si O Si O O O O O Si Si O O O O O O O O O O O Si O Si O O O Si O O O Si O O O O O O O O Si Si O O O O O O O O Hf Hf O Hf Hf O O Hf O O Hf Hf O O O Hf O O O O O O O Hf O O Hf Hf Hf Hf O O Hf Hf O O O Hf Hf O O O O O O Hf O O Hf Hf O O O O Hf O O Hf O O O Hf O Hf O O Sc Gd Sc Sc O Sc O O O Sc O O Sc O Gd O O O O", "tags": "01010001011101111101010101100000111011110001101110110101101000011001101012222211222222211221121212121111111222211221222111212212121221111122111111111111111111111111", "positions_angstrom": [[0.085, 1.847, 6.354], [1.038, 8.072, 9.302], [5.733, 1.923, 9.016], [0.644, 4.73, 12.027], [9.48, 2.924, 5.723], [9.494, 8.159, 6.294], [8.336, 3.964, 6.35], [5.792, 8.771, 15.58], [6.788, 7.422, 6.064], [3.569, 3.653, 11.59], [6.85, 2.182, 10.162], [4.203, 0.919, 15.073], [6.843, 3.628, 5.775], [0.351, 1.697, 15.38], [3.195, 9.046, 11.029], [3.182, 5.21, 12.179], [3.41, 8.281, 12.482], [8.959, 8.34, 10.915], [8.656, 5.58, 6.245], [3.153, 6.913, 14.398], [0.212, 9.227, 6.645], [10.16, 3.539, 11.63], [4.4, 2.756, 8.621], [5.759, 8.076, 14.159], [8.275, 7.118, 6.726], [8.888, 7.193, 9.779], [8.992, 10.063, 13.87], [4.267, 8.167, 5.282], [3.259, 9.254, 6.033], [3.869, 7.798, 8.401], [1.657, 8.867, 5.922], [5.261, 3.991, 6.036], [8.697, 4.09, 12.23], [8.257, 5.866, 10.386], [0.568, 3.683, 17.833], [4.216, 2.88, 5.411], [1.581, 8.784, 10.64], [5.928, 2.222, 12.947], [1.712, 5.429, 13.006], [3.759, 3.458, 9.964], [1.594, 2.156, 5.805], [10.28, 0.24, 6.158], [2.362, 7.375, 8.829], [4.277, 8.342, 9.946], [5.296, 7.869, 16.877], [8.092, 7.309, 8.346], [8.289, 1.703, 9.574], [10.381, 2.086, 12.331], [6.803, 3.79, 10.428], [3.715, 9.208, 7.603], [7.512, 4.882, 11.374], [3.238, 0.116, 11.309], [5.203, 6.975, 5.962], [6.644, 5.683, 12.46], [8.313, 3.641, 7.93], [7.05, 2.823, 13.928], [2.171, 8.202, 13.67], [0.012, 2.103, 7.955], [10.449, 6.899, 9.428], [4.516, 6.73, 7.401], [3.172, 1.799, 6.082], [5.078, 5.465, 5.336], [3.427, 1.845, 7.693], [1.702, 4.806, 14.495], [10.072, 3.521, 10.02], [3.462, 0.288, 5.525], [4.916, 3.97, 7.648], [2.708, 0.382, 17.755], [6.607, 1.496, 11.621], [9.313, 2.744, 8.824], [8.748, 8.999, 15.096], [0.502, 9.185, 8.263], [5.321, 0.613, 18.15], [4.338, 4.185, 21.905], [1.862, 2.43, 23.662], [4.671, 5.934, 23.716], [9.92, 2.427, 23.717], [1.862, 5.932, 23.663], [2.685, 0.658, 14.568], [5.433, 5.721, 16.916], [3.228, 9.431, 22.189], [7.11, 9.433, 23.661], [5.816, 7.68, 23.291], [0.564, 4.177, 23.292], [4.338, 0.682, 21.905], [1.81, 7.682, 21.704], [0.563, 7.678, 23.291], [4.215, 2.15, 16.1], [0.217, 0.733, 17.997], [0.566, 0.678, 23.292], [8.479, 9.43, 22.189], [5.558, 5.428, 14.94], [2.541, 7.894, 17.827], [9.59, 0.679, 21.904], [4.426, 2.344, 18.092], [7.061, 7.678, 21.704], [8.174, 0.786, 18.144], [1.862, 9.43, 23.662], [9.311, 3.831, 15.09], [7.112, 5.933, 23.664], [8.444, 4.023, 18.21], [2.984, 9.452, 20.015], [6.872, 4.171, 19.532], [0.262, 6.022, 16.482], [5.701, 3.874, 17.774], [9.363, 9.617, 18.294], [1.551, 4.219, 19.594], [3.227, 5.934, 22.19], [5.813, 0.681, 23.292], [4.67, 9.431, 23.716], [7.108, 2.43, 23.661], [1.73, 7.554, 19.607], [9.558, 2.366, 18.6], [9.921, 5.928, 23.714], [1.81, 4.181, 21.706], [5.751, 9.154, 19.507], [8.477, 2.428, 22.19], [8.478, 5.929, 22.189], [4.668, 2.434, 23.717], [8.219, 9.518, 20.069], [2.936, 2.596, 19.542], [1.145, 9.473, 13.096], [9.588, 4.177, 21.905], [8.205, 2.406, 20.124], [3.228, 2.433, 22.189], [7.06, 0.68, 21.705], [5.715, 2.446, 19.814], [5.813, 4.182, 23.293], [9.267, 5.853, 17.798], [7.058, 4.182, 21.706], [7.328, 9.269, 15.862], [1.811, 0.683, 21.704], [9.589, 7.68, 21.902], [7.042, 7.612, 19.628], [8.21, 5.856, 20.082], [2.839, 5.837, 20.078], [6.735, 0.621, 19.609], [0.419, 6.021, 19.251], [4.339, 7.683, 21.903], [9.92, 9.428, 23.716], [1.652, 0.57, 19.486], [1.838, 8.625, 15.284], [2.148, 6.683, 16.183], [0.462, 9.243, 19.487], [5.914, 6.066, 19.025], [4.181, 9.375, 18.142], [7.749, 5.231, 14.492], [1.948, 0.893, 12.618], [4.884, 6.5, 13.383], [5.101, 1.09, 13.742], [1.269, 0.06, 16.056], [2.448, 2.696, 12.14], [8.938, 7.583, 14.296], [4.735, 10.021, 15.793], [9.897, 8.49, 12.652], [1.119, 6.998, 13.022], [8.57, 7.735, 18.232], [0.596, 3.721, 15.752], [3.429, 5.417, 16.984], [9.047, 1.843, 14.062], [9.848, 9.366, 16.285], [0.457, 2.4, 20.028], [7.605, 5.885, 16.588], [4.958, 3.388, 12.379]]}, "structure_after_r2SCAN": {"cell_angstrom": [10.5, 10.5, 29.0], "elements": "Si Si O O O O Si Si O Si Si Si O O Si O O O O O Si Si Si O Si Si O O Si Si O Si O O O O O Si Si O O O O O O O O O O O Si O Si O O O Si O O O Si O O O O O O O O Si Si O O O O O O O O Hf Hf O Hf Hf O O Hf O O Hf Hf O O O Hf O O O O O O O Hf O O Hf Hf Hf Hf O O Hf Hf O O O Hf Hf O O O O O O Hf O O Hf Hf O O O O Hf O O Hf O O O Hf O Hf O O Sc Gd Sc Sc O Sc O O O Sc O O Sc O Gd O O O O", "tags": "01010001011101111101010101100000111011110001101110110101101000011001101012222211222222211221121212121111111222211221222111212212121221111122111111111111111111111111", "positions_angstrom": [[0.085, 1.847, 6.354], [1.036, 8.073, 9.304], [5.733, 1.923, 9.016], [0.804, 4.568, 12.035], [9.48, 2.924, 5.723], [9.494, 8.159, 6.294], [8.336, 3.964, 6.35], [5.773, 8.317, 15.513], [6.788, 7.422, 6.064], [3.566, 3.437, 11.584], [6.894, 2.051, 10.122], [4.28, 0.519, 14.977], [6.843, 3.628, 5.775], [0.385, 1.276, 15.243], [3.215, 8.973, 11.032], [3.266, 4.992, 12.13], [3.358, 8.175, 12.469], [8.847, 8.28, 10.909], [8.656, 5.58, 6.245], [2.979, 6.44, 14.094], [0.212, 9.227, 6.645], [10.241, 3.463, 11.65], [4.4, 2.756, 8.621], [5.732, 7.66, 14.079], [8.275, 7.118, 6.726], [8.864, 7.148, 9.768], [8.88, 9.675, 13.86], [4.267, 8.167, 5.282], [3.259, 9.254, 6.033], [3.869, 7.798, 8.401], [1.657, 8.867, 5.922], [5.261, 3.991, 6.036], [8.797, 4.067, 12.249], [8.274, 5.786, 10.339], [0.56, 3.165, 17.742], [4.216, 2.88, 5.411], [1.582, 8.777, 10.65], [5.954, 1.963, 12.875], [1.846, 5.33, 13.059], [3.712, 3.367, 9.96], [1.594, 2.156, 5.805], [10.28, 0.24, 6.158], [2.362, 7.375, 8.829], [4.294, 8.292, 9.947], [5.234, 7.376, 16.763], [8.092, 7.309, 8.346], [8.326, 1.615, 9.495], [10.376, 1.96, 12.286], [6.908, 3.641, 10.446], [3.715, 9.208, 7.603], [7.602, 4.768, 11.336], [3.279, 0.036, 11.331], [5.203, 6.975, 5.962], [6.666, 5.476, 12.417], [8.313, 3.641, 7.93], [7.087, 2.6, 13.817], [2.113, 8.003, 13.573], [0.012, 2.103, 7.955], [10.445, 6.906, 9.456], [4.516, 6.73, 7.401], [3.172, 1.799, 6.082], [5.078, 5.465, 5.336], [3.427, 1.845, 7.693], [1.616, 4.55, 14.489], [10.06, 3.487, 10.042], [3.462, 0.288, 5.525], [4.916, 3.97, 7.648], [2.768, -0.071, 17.682], [6.656, 1.283, 11.54], [9.313, 2.744, 8.824], [8.712, 8.566, 15.052], [0.502, 9.185, 8.263], [5.365, 0.041, 18.037], [4.343, 3.598, 21.748], [1.866, 1.843, 23.506], [4.675, 5.348, 23.56], [9.925, 1.84, 23.561], [1.867, 5.345, 23.507], [2.754, 0.312, 14.482], [5.401, 5.212, 16.859], [3.232, 8.845, 22.033], [7.115, 8.846, 23.505], [5.82, 7.094, 23.135], [0.569, 3.59, 23.136], [4.343, 0.096, 21.749], [1.815, 7.095, 21.548], [0.568, 7.091, 23.135], [4.283, 1.705, 16.056], [0.255, 0.19, 17.872], [0.571, 0.091, 23.136], [8.483, 8.844, 22.033], [5.547, 5.022, 14.884], [2.5, 7.373, 17.718], [9.595, 0.092, 21.748], [4.438, 1.748, 18.042], [7.066, 7.091, 21.548], [8.223, 0.218, 18.027], [1.866, 8.843, 23.506], [9.317, 3.409, 15.101], [7.117, 5.346, 23.508], [8.432, 3.432, 18.093], [3.001, 8.888, 19.893], [6.865, 3.604, 19.389], [0.267, 5.601, 16.491], [5.623, 3.369, 17.722], [9.412, 9.06, 18.18], [1.564, 3.662, 19.485], [3.232, 5.347, 22.034], [5.818, 0.094, 23.136], [4.674, 8.844, 23.56], [7.113, 1.843, 23.505], [1.709, 6.973, 19.475], [9.574, 1.806, 18.478], [9.926, 5.342, 23.558], [1.815, 3.594, 21.55], [5.796, 8.579, 19.374], [8.482, 1.841, 22.034], [8.483, 5.342, 22.033], [4.672, 1.847, 23.561], [8.247, 8.949, 19.934], [2.959, 2.021, 19.505], [1.041, 9.295, 13.185], [9.593, 3.59, 21.749], [8.225, 1.823, 19.989], [3.233, 1.846, 22.033], [7.065, 0.093, 21.549], [5.756, 1.86, 19.687], [5.818, 3.595, 23.137], [9.267, 5.278, 17.763], [7.063, 3.596, 21.55], [7.317, 8.747, 15.87], [1.815, 0.096, 21.548], [9.594, 7.093, 21.746], [7.079, 7.056, 19.486], [8.221, 5.277, 19.919], [2.846, 5.266, 19.932], [6.778, 0.043, 19.466], [0.409, 5.431, 19.219], [4.344, 7.096, 21.747], [9.925, 8.842, 23.56], [1.662, 0.025, 19.372], [1.987, 8.24, 15.228], [2.11, 6.227, 16.021], [0.493, 8.695, 19.367], [5.904, 5.54, 18.946], [4.165, 8.818, 18.066], [7.798, 4.888, 14.448], [1.896, 0.709, 12.61], [4.915, 6.059, 13.305], [5.212, 0.782, 13.685], [1.302, -0.352, 15.929], [2.459, 2.501, 12.196], [8.905, 7.176, 14.224], [4.773, 9.602, 15.663], [9.842, 8.202, 12.615], [1.037, 6.844, 12.919], [8.657, 7.184, 18.148], [0.629, 3.288, 15.677], [3.394, 4.989, 16.812], [9.022, 1.477, 13.96], [9.88, 8.88, 16.174], [0.465, 1.83, 19.897], [7.564, 5.383, 16.61], [4.967, 3.12, 12.334]]}, "run_times": ["melt and quench of 2 cells with the learned potential PET-MAD, 64 runs (164 atoms): 2,049 to 6,253 s each on 4 vCPUs (AMD EPYC, Intel Xeon).", "r²SCAN relaxation in VASP, 128 runs (164 atoms): 1,185 to 4,456 s each on 16 vCPUs (AMD EPYC, Intel Xeon).", "HSE06 single point in VASP, 4 runs (164 atoms): 1,251 to 1,996 s each on 16 vCPUs (AMD EPYC, Intel Xeon)."]}